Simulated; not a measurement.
{"material": "A free film of polar orthorhombic (Pca2₁) Hf0.5Zr0.5O2 with (001) faces, 6 layers of cations thick, at +1.5% biaxial strain, with 1 × (OH⁻ added on the polarisation's positive face and H⁺ added on its negative one) in the cell", "series": ["A free film of polar orthorhombic (Pca2₁) Hf0.5Zr0.5O2 with (001) faces, 6 layers of cations thick, with 1 × (OH⁻ added on the polarisation's positive face and H⁺ added on its negative one) in the cell. What changes is the strain.", "A free film of polar orthorhombic (Pca2₁) Hf0.5Zr0.5O2 with (001) faces, 6 layers of cations thick, at +1.5% biaxial strain. What changes is what cancels the polarisation's bound charge.", "A free film of a compound in the phase polar orthorhombic (Pca2₁) with (001) faces, 6 layers of cations thick, at +1.5% biaxial strain, with 1 × (OH⁻ added on the polarisation's positive face and H⁺ added on its negative one) in the cell. What changes is the compound."], "method": "Plane-wave PAW DFT in VASP 6.6.1, with static nuclei and a 600 eV cutoff, on a neutral periodic film of Hf6Zr6O25H2 with 14 Å of vacuum and a dipole correction. It was cut from the crystal's r²SCAN+rVV10 structure (indexed on a cell of 5.249, 5.038 and 5.061 Å at 90.0°, 90.0° and 90.0°), with a face of 5.114 × 5.328 Å at 90.0°. Hf and Zr fill alternate planes, which cross the film. Energies are on a 2×2 k-mesh that is shifted off Γ. Levels are on a 2×2 one with Γ, which can miss a band's edge, and so are HSE06's energies, as differences from r²SCAN+rVV10's. One-shot HSE06 is HSE06's energy and levels on r²SCAN+rVV10's orbitals, without self-consistency. There is no vibrational energy, substrate or electrode. The learned potential PET-MAD, with an electrostatic term of ours, relaxed 792 arrangements of a face on 1 cut of the crystal, with the inside held, and then 48 whole films. It also relaxed 4 starts made from the forms that like films take at another thickness or strain, in a smaller cell or in a like compound, or from its own with Hf and Zr exchanged. With steps from PET-MAD, r²SCAN+rVV10 relaxed 4 structures, and this is the lowest that keeps the phase. The others ended +0.04, +0.07 and +0.07 eV from it. No larger cell was searched, and no other phase unless this film or a like one fell into it. Every atom was free, with no symmetry. The other functionals' values are single points on that structure and on its crystal's. By our own marks, a film keeps its phase if at most a twentieth of its middle layers' bonds break, as few are new, and as vectors they lie within 0.35 Å of the crystal's on average. A bond that moves by over 1.2 Å counts as broken.", "known_errors": ["We have no measured energy for this sort of ending.", "The crystals' ionisation energies in HSE06, one-shot or self-consistent, against 9 from photoemission on oxides and GaN: 7% off on average (our mark is 10%), and 3 are too large in size; the changes between them are 71% off (mark 50%), and 24 of 27 go the right way. This missed our marks.", "A search with twice the effort, from another seed, found a lower form, by over 0.02 J/m², in 3 of 34 films with an ending or moved ions that keep their phase. The largest gain was 0.09 J/m², or 8% of their mean surface energy.", "The records give the forms so found, but a film with no such start may have missed as much.", "With hydrogen on the faces, the levels depend on which of several nearly tied arrangements is lowest. In 33 of our first 94 watered films with several forms, those within 0.1 eV of each other differed by over 0.5 eV in the vacuum's step, and by up to 1.9 eV, or 30% of an ionisation energy.", "In PBEsol, Quantum ESPRESSO's energies for each area differ from VASP's by 1.1% on average, in 82 of our bare films.", "On average over the 306 of our bare Hf0.5Zr0.5O2 films that had both, one-shot HSE06 differs from self-consistent HSE06 by 0.2% in the energy for each area, +0.05 eV (+0.6%) in the ionisation energy and +0.13 eV (+2.4%) in the gap."], "doubts": ["Some of these results are doubtful; see the notes after them."], "thickness_at_the_crystal's_density_nm": 1.5, "r²SCAN+rVV10_phase": "Of the 42 bonds that its middle has as cut, it has broken 0, and it has made 0 new. As vectors they lie 0.08 Å from the crystal's. The coordination there is 6.8. So it keeps its phase.", "energies": {"about": "The film's energy over that of its crystal under the same strain and the gases, for the area of its two faces, so it's their mean. The cell takes up 1 H2O, as free molecules at 0 K.", "surface_energy_J_per_m2": {"r²SCAN+rVV10": 1.446, "r²SCAN": 1.263, "PBEsol": 1.175, "LDA": 1.272, "one-shot HSE06": 1.198, "HSE06": 1.194, "spread_as_percent_of_the_main_value": 19}, "the_compound's_usual_phase": "monoclinic (P2₁/c)", "the_film's_energy_over_that_phase's_crystal_and_the_gases_meV_per_cation": {"r²SCAN+rVV10": 470.9, "r²SCAN": 427.9, "PBEsol": 412.6, "LDA": 449.9, "one-shot HSE06": 428.3, "HSE06": 427.6}, "its_own_crystal's_part_of_that_meV_per_cation": {"r²SCAN+rVV10": 61.0, "r²SCAN": 70.0, "PBEsol": 79.5, "LDA": 89.4, "one-shot HSE06": 88.9, "HSE06": 89.2}, "energy_of_the_change_from_the_bare_film_eV": {"for": "each pair of charges", "r²SCAN+rVV10": -1.31, "r²SCAN": -0.93, "PBEsol": -0.947, "LDA": -1.604, "one-shot HSE06": -0.544, "HSE06": -0.541, "methods_agree_on_the_sign": "yes"}}, "r²SCAN+rVV10_stress": {"about": "The film's stress beyond its crystal's, as the mean of its two faces. It's positive where a face would shrink, and x is along the cell's first axis.", "surface_stress_N_per_m": {"xx": 1.53, "yy": -0.57, "xy": -2.46}, "the_crystal's_own_GPa": {"xx": 6.87, "yy": 6.54, "xy": 0.04}}, "r²SCAN+rVV10_polarisation": {"the_crystal's_bound_charge_by_formal_charges": "0.88 e on each face of the cell (51 μC/cm²), positive on the bottom", "opposite_charge_of_the_moved_ions_e": 1, "cations'_mean_shift_against_the_anions_along_x_y_and_the_normal_A": {"in_the_crystal": [0.0, 0.0, -0.274], "in_the_film's_middle": [-0.005, -0.004, -0.32]}, "about_that_shift": "The film's is the crystal's, plus the mean change in each middle cation's offset from the centre of the 8 anions that are its nearest in the unstrained crystal.", "that_shift_in_the_middle_along_the_crystal's_as_percent_of_it": 117}, "levels_eV": {"the_top's_vacuum_over_the_bottom's": {"r²SCAN+rVV10": -0.34, "r²SCAN": -0.34, "PBEsol": -0.36, "LDA": -0.37, "HSE06": -0.4}, "about_the_edges": "Against the vacuum beside each face. The film's own edges are its last filled and first empty levels, wherever in the film they lie. The crystal's edges are those of the bulk, placed by the mean potential at the middle layers' cations, so they leave out surface states and confinement.", "the_film's_own_edges": {"r²SCAN+rVV10": {"top": {"ionisation_energy": 6.31, "electron_affinity": 2.28}, "bottom": {"ionisation_energy": 6.66, "electron_affinity": 2.63}, "gap": 4.03}, "one-shot HSE06": {"top": {"ionisation_energy": 7.09, "electron_affinity": 1.9}, "bottom": {"ionisation_energy": 7.44, "electron_affinity": 2.24}, "gap": 5.2}, "HSE06": {"top": {"ionisation_energy": 7.05, "electron_affinity": 1.96}, "bottom": {"ionisation_energy": 7.46, "electron_affinity": 2.37}, "gap": 5.09}}, "the_crystal's_edges": {"r²SCAN+rVV10": {"top": {"ionisation_energy": 6.54, "electron_affinity": 1.99}, "bottom": {"ionisation_energy": 6.89, "electron_affinity": 2.34}, "gap": 4.55}, "one-shot HSE06": {"top": {"ionisation_energy": 7.29, "electron_affinity": 1.49}, "bottom": {"ionisation_energy": 7.64, "electron_affinity": 1.84}, "gap": 5.8}, "HSE06": {"top": {"ionisation_energy": 7.21, "electron_affinity": 1.51}, "bottom": {"ionisation_energy": 7.61, "electron_affinity": 1.92}, "gap": 5.69}}}, "r²SCAN+rVV10_structure": {"about": "Coordinations are Hoppe's effective ones, with their weighted bond lengths. An anion's charge is Bader's, with its hydrogens'. A face's anions are those down to 1.2 Å under its outer layer of cations.", "space_group_within_0.05_A": "P1", "its_cut_leaves_two_like_faces": false, "the_crystal": {"coordination": 6.7, "bond_A": 2.149, "bader_charge_e": 2.67, "anions": ["4 O on 3 cations at 2.12 Å, -1.33 e", "4 O on 4 cations at 2.20 Å, -1.34 e"]}, "layers_of_cations_from_the_top": {"coordination": [5.6, 6.5, 6.8, 6.7, 6.8, 5.5], "bond_A": [2.108, 2.149, 2.152, 2.153, 2.157, 2.091], "bader_charge_e": [2.62, 2.67, 2.67, 2.68, 2.67, 2.63]}, "spacings_between_them_A": [2.468, 2.522, 2.487, 2.485, 2.39], "their_changes_from_the_crystal's_percent": [-1.6, 0.6, -0.8, -0.9, -4.7], "each_face's_anions_and_any_foreign_ones_inside": {"top": ["1 O on 2 cations at 2.01 Å, -1.23 e", "2 O on 3 cations at 2.18 Å, -1.35 e", "1 O on 4 cations at 2.18 Å, -1.33 e", "1 OH on 2 cations at 2.20 Å, -0.68 e"], "bottom": ["2 O on 2 cations at 2.00 Å, -1.29 e", "1 O on 4 cations at 2.23 Å, -1.37 e", "1 OH on 2 cations at 2.27 Å, -0.71 e"]}, "cell_A": [[5.114, 0.0, 0.0], [-0.002, 5.328, 0.0], [0.0, 0.0, 29.7]], "fractional_positions": {"H": "0.4498 0.8946 0.7644; 0.7151 0.9061 0.2356", "O": "0.5275 0.7893 0.7416; 0.4938 0.2768 0.7367; 0.9441 0.3611 0.6787; 0.0681 0.8686 0.6782; 0.5452 0.7322 0.6570; 0.4689 0.2326 0.6530; 0.0798 0.6296 0.5925; 0.9310 0.1302 0.5919; 0.5397 0.7740 0.5731; 0.4683 0.2709 0.5710; 0.9235 0.3723 0.5091; 0.0728 0.8730 0.5082; 0.5407 0.7360 0.4886; 0.4617 0.2320 0.4866; 0.9222 0.1246 0.4263; 0.0849 0.6251 0.4256; 0.5440 0.7677 0.4052; 0.4613 0.2628 0.4012; 0.9178 0.3798 0.3465; 0.0991 0.8958 0.3464; 0.5663 0.7421 0.3230; 0.4806 0.2357 0.3127; 0.1271 0.6060 0.2757; 0.9494 0.1378 0.2598; 0.5735 0.7826 0.2388", "Zr": "0.3011 0.5119 0.6986; 0.7414 0.4703 0.6129; 0.2694 0.5320 0.5291; 0.7383 0.4688 0.4453; 0.2754 0.5374 0.3606; 0.7750 0.4725 0.2812", "Hf": "0.7107 0.0399 0.6960; 0.2555 0.9608 0.6155; 0.7297 0.0340 0.5295; 0.2662 0.9653 0.4459; 0.7361 0.0338 0.3632; 0.2655 0.9501 0.2817"}}, "notes_on_the_results": {"doubts": ["The bare film leaves this phase, so the energy of the change from it includes that, and is only rough. "]}, "run_times": ["a crystal's r²SCAN+rVV10 relaxation in VASP, with steps from PET-MAD, 3 runs (12 atoms): 219 to 421 s each on 16 vCPUs (AMD EPYC).", "a search of the faces with the learned potential PET-MAD, 5 runs (36 to 39 atoms): 162 to 273 s each on 16 vCPUs (AMD EPYC, Intel Xeon).", "a film's r²SCAN+rVV10 relaxation in VASP, with steps from PET-MAD, 14 runs (36 to 39 atoms): 550 to 2,352 s each on 16 vCPUs (AMD EPYC, Intel Xeon).", "relaxations with the learned potential PET-MAD, 5 runs (36 to 39 atoms): 25 to 67 s each on 8 vCPUs (AMD EPYC, Intel Xeon).", "a film's single points in VASP, in r²SCAN+rVV10, r²SCAN, PBEsol and the LDA, with Bader's charges by critic2, 2 runs (36 to 39 atoms): 658 to 770 s each on 16 vCPUs (AMD EPYC).", "a film's one-shot HSE06 single point in VASP, after one in r²SCAN+rVV10, 2 runs (36 to 39 atoms): 477 to 588 s each on 16 vCPUs (AMD EPYC, Intel Xeon).", "a film's HSE06 single point in VASP, after one in r²SCAN+rVV10, 2 runs (36 to 39 atoms): 2,500 to 2,542 s each on 32 vCPUs (AMD EPYC).", "a crystal's single points in VASP, in r²SCAN+rVV10, r²SCAN, PBEsol and the LDA, with Bader's charges by critic2, 2 runs (12 atoms): 182 to 192 s each on 8 vCPUs (AMD EPYC).", "a crystal's one-shot HSE06 single point in VASP, after one in r²SCAN+rVV10, 4 runs (12 atoms): 104 to 210 s each on 8 vCPUs (AMD EPYC).", "a crystal's HSE06 single point in VASP, after one in r²SCAN+rVV10, 2 runs (12 atoms): 576 to 771 s each on 16 vCPUs (AMD EPYC, Intel Xeon).", "a crystal's single points in VASP, in r²SCAN+rVV10, r²SCAN, PBEsol and the LDA, with Bader's charges by critic2, 2 runs (12 atoms): 215 to 322 s each on 16 vCPUs (AMD EPYC).", "a crystal's HSE06 single point in VASP, after one in r²SCAN+rVV10, 2 runs (12 atoms): 929 to 1,308 s each on 32 vCPUs (AMD EPYC).", "a film's relaxation in VASP, with steps from PET-MAD, with no result: 5,178 s on 16 vCPUs (AMD EPYC).", "a molecule's r²SCAN+rVV10 relaxation in VASP, and its single points in the other functionals (3 atoms): 457 s on 16 vCPUs (AMD EPYC)."]}